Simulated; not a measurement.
{"property": "binding energies and charge levels of a defect pair", "host": "monoclinic HfO₂", "formula": "HfO2", "space_group": "P2_1/c", "defect": "Nb on a site of Hf next to Sc on a site of Hf", "symbol": "Nb_Hf–Sc_Hf", "method": "The defects' values and the gaps are calculated by DFT, and not measured. The main ones are the hybrid HSE06's, with PBE0's and r²SCAN's beside them where those were obtained. The program is the DFT code, a plane-wave PAW code, at 420 eV, with one mean-value k-point in each supercell. In every functional the cell is held at r²SCAN's lattice, and the host's sites and the distances between them are r²SCAN's. At each charge r²SCAN relaxed many starts in the small cell (sites, bonds made or broken, spins and random moves), and the best of those in the main cell. HSE06 then relaxed the best few at the charges that might be stable, with further starts where a carrier might settle on one atom. PBE0, whose gap is wider, relaxed HSE06's lowest states again. Charged cells have Kumagai and Oba's correction (Phys. Rev. B 89, 195205), by our own code, with the static permittivity. Band edges are the perfect crystal's in the same functional, a hybrid's from a coarse mesh plus r²SCAN's change to a fine one, and they aren't shifted to the measured gap. As a check of the size, r²SCAN's lowest structures were relaxed again in the large cell. There is no spin–orbit coupling, dispersion term or vibrational energy. Each run's spin is collinear and fixed. Open shells with no net spin were tried only on dangling bonds in a covalent crystal, or where some moments had turned over by themselves. Holes on separate anions were mostly tried only with parallel spins, so their net spin is undecided.", "known_error": "Against 60 measured levels of pairs, most of them in Si and none a deep one in an oxide, this method's HSE06 missed by 0.09 eV on average and by at most 0.42, so close levels or spins may be in the wrong order, and 14 of the 60 came out metastable or at or beyond a band's edge. Against 18 measured binding energies HSE06 missed by 0.21 eV on average and by at most 0.74, nearly always binding too strongly. Other functionals' values weren't checked against measurements. Levels in wide-gap oxides and nitrides are probably less sure, since they move with the share of exact exchange. The large cell moved about 95% of r²SCAN's levels and bindings by 0.09 eV or less, though it tends to move a layered host's further. Searching 61 defects again, with three times the random moves, found a lower state in HSE06 for 5 of them, by 0.2 to 0.5 eV, and at 7 of 183 stable charges.", "definitions": "The two parts are nearest neighbours of their kinds of site, and an interstitial lies beside its partner or on an atom beside it. A binding energy is the separate parts' energy less the pair's, so it's positive where they attract. At a fixed charge the parts share it in the cheapest way that their counted states allow, which may leave a hole (h⁺) or an electron (e⁻) to the crystal. At a given Fermi level each has its own stable charge, and electrons come and go at that level. A neutral defect is the lowest of its neutral state and its charged ones with their carriers given to the crystal, at the band's edge or self-trapped. Each charge has the lowest sites, shape and spin that were found for it, so a level may join states on unlike sites. Levels are thermodynamic. Stable charges, structures and unlabelled values are HSE06's. A level at or just beyond an edge is of a localised state, and may lie inside the real gap, above all where HSE06's is too narrow. Another functional's values are for the same charges, from its own valence band, and may lie outside its own gap. They're left out where no such state was obtained in it, or its lowest isn't counted. A state isn't counted if a carrier has over 30% of its weight spread on the far half of the atoms, so shallow, hydrogen-like levels are missing, and such a donor or acceptor shows as charged across the gap. Nor is one in which the host breaks down at an extreme charge, by joining its anions with more holes than the parts bring or by further atoms leaving their sites, though most that have a milder charge's shape do count, as do most pairs with v_O at +2. Such states weren't searched in full. A state's energy is its cell's less the perfect cell's, with its electrons exchanged at the valence band's top and no reservoir for its atoms. Its nearest atoms are in Å from its middle. An atom's moment is the spin in its share of the cell, which can be a neighbour's dangling bond's. A small v is a vacancy.", "notes_with_values_in_HSE06_unless_they_name_another_method": ["Some of these results are doubtful; see the notes after them."], "band_gap_eV": {"HSE06": 5.69, "PBE0": 6.45, "r2SCAN": 4.59}, "binding_energies": {"at_fixed_charge": [{"reaction": "Nb_Hf(+1) + Sc_Hf(0) → Nb_Hf–Sc_Hf(+1)", "binding_eV": {"HSE06": 0.1, "PBE0": 0.1}}, {"reaction": "Nb_Hf(+1) + Sc_Hf(-1) → Nb_Hf–Sc_Hf(0)", "binding_eV": {"HSE06": 0.3, "PBE0": 0.3, "r2SCAN": 0.29, "r2SCAN_in_the_large_cell": 0.29}}, {"reaction": "Nb_Hf(0) + Sc_Hf(-1) → Nb_Hf–Sc_Hf(-1)", "binding_eV": {"HSE06": 0.05, "PBE0": 0.05, "r2SCAN": 0.05, "r2SCAN_in_the_large_cell": 0.05}}, {"reaction": "Nb_Hf(-1) + Sc_Hf(-1) → Nb_Hf–Sc_Hf(-2)", "binding_eV": {"HSE06": -0.17, "PBE0": -0.17, "r2SCAN": -0.16, "r2SCAN_in_the_large_cell": -0.16}}], "by_fermi_level_in_HSE06": [{"fermi_level": "the host's own trapped hole's", "reaction": "Nb_Hf(+1) + Sc_Hf(+1) + e⁻ → Nb_Hf–Sc_Hf(+1)", "doubt": "Undecided, since in HSE06 it would move by -1.1 eV with the rearranged states that aren't counted.", "binding_eV": {"HSE06": -0.06}}, {"fermi_level": "mid-gap", "reaction": "Nb_Hf(+1) + Sc_Hf(-1) → Nb_Hf–Sc_Hf(0)", "binding_eV": {"HSE06": 0.3}}, {"fermi_level": "the conduction band's bottom", "reaction": "Nb_Hf(-1) + Sc_Hf(-1) → Nb_Hf–Sc_Hf(-2)", "binding_eV": {"HSE06": -0.17}}], "between_neutral_defects_in_HSE06": {"binding_eV": {"HSE06": 3.49}, "with_their_carriers_in_the_crystal": []}, "further_apart_in_r2SCAN": {"charge": 0, "about": "Some pairings beyond nearest neighbours, on the nearest pair's kinds of site, each relaxed once at its spin, with no search. A negative energy means that it's bound more strongly.", "pairings": [{"sites_apart_Å": 4.54, "energy_above_the_nearest_pair_eV": {"r2SCAN": 0.13}}]}}, "stable_charges_in_HSE06": [1, 0, -1, -2], "charge_transition_levels": [{"transition": "(+1/0)", "above_valence_band_eV": {"HSE06": 0.36, "PBE0": 0.74}, "below_conduction_band_in_HSE06_eV": 5.33}, {"transition": "(0/-1)", "above_valence_band_eV": {"HSE06": 4.0, "PBE0": 4.38, "r2SCAN": 3.39, "r2SCAN_in_the_large_cell": 3.39}, "below_conduction_band_in_HSE06_eV": 1.69}, {"transition": "(-1/-2)", "above_valence_band_eV": {"HSE06": 4.73, "PBE0": 5.12, "r2SCAN": 3.98, "r2SCAN_in_the_large_cell": 3.97}, "below_conduction_band_in_HSE06_eV": 0.95}], "parts_alone": {"Nb_Hf": {"stable_charges_in_HSE06": [1, 0, -1], "charge_transition_levels": [{"transition": "(+1/0)", "above_valence_band_eV": {"HSE06": 3.75, "PBE0": 4.13, "r2SCAN": 3.15, "r2SCAN_in_the_large_cell": 3.15}, "below_conduction_band_in_HSE06_eV": 1.94}, {"transition": "(0/-1)", "above_valence_band_eV": {"HSE06": 4.51, "PBE0": 4.9, "r2SCAN": 3.76, "r2SCAN_in_the_large_cell": 3.76}, "below_conduction_band_in_HSE06_eV": 1.17}]}, "Sc_Hf": {"stable_charges_in_HSE06": [1, 0, -1], "charge_transition_levels": [{"transition": "(+1/0)", "above_valence_band_eV": {"HSE06": 0.27, "PBE0": 0.65}, "below_conduction_band_in_HSE06_eV": 5.42}, {"transition": "(0/-1)", "above_valence_band_eV": {"HSE06": 0.56, "PBE0": 0.94}, "below_conduction_band_in_HSE06_eV": 5.13}]}}, "states": [{"method": "HSE06", "charge": 1, "stable_for_fermi_levels_eV": [0.0, 0.36], "net_spin_μB": 1, "structure": "One Nb lies on a 7-fold site of Hf, with 7 O at 1.88 to 2.28 Å. One Sc lies on a 7-fold site of Hf, with 7 O at 2.11 to 2.28 Å. Those two atoms are 3.87 Å apart. Its largest moments, in μB, are 0.81 on O.", "energy_eV": {"HSE06": 24755.56}, "of_which_Kumagai_Oba_correction_eV": -0.106, "nearest_atoms": ["Nb -1.48 -1.23 0.23", "Sc 1.48 1.23 -0.23", "O -0.38 0.14 -0.43", "O 0.12 -2.33 0.51", "O -2.12 -2.66 -1.09", "O -0.80 -0.64 2.08", "O -3.01 -0.18 1.17", "O 2.05 -0.19 1.23", "O 0.59 2.02 -1.99", "O 2.49 -0.25 -1.40", "O 2.98 2.43 -1.19", "O 0.10 2.73 0.57", "O -2.62 -0.23 -1.37", "O -2.58 -2.80 1.45", "O 2.49 2.39 1.45"], "next_state_found": {"method": "HSE06", "higher_by_eV": {"HSE06": 0.05}, "net_spin_μB": 1, "structure": "One Nb lies on a 7-fold site of Hf, with 7 O at 1.87 to 2.27 Å. One Sc lies on a 7-fold site of Hf, with 7 O at 2.04 to 2.22 Å. Those two atoms are 3.87 Å apart. Its largest moments, in μB, are 0.80 on O."}}, {"method": "HSE06", "charge": 0, "stable_for_fermi_levels_eV": [0.36, 4.0], "net_spin_μB": 0, "structure": "One Nb lies on a 7-fold site of Hf, with 7 O at 1.87 to 2.28 Å. One Sc lies on a 7-fold site of Hf, with 7 O at 2.05 to 2.27 Å. Those two atoms are 3.87 Å apart.", "energy_eV": {"HSE06": 24755.916}, "of_which_Kumagai_Oba_correction_eV": 0, "nearest_atoms": ["Nb -1.44 -1.28 0.21", "Sc 1.44 1.28 -0.21", "O -0.35 0.09 -0.46", "O 0.15 -2.38 0.49", "O 0.24 2.76 0.53", "O -2.09 -2.72 -1.11", "O -0.76 -0.69 2.07", "O -2.97 -0.24 1.15", "O 0.65 1.92 -2.09", "O 2.07 -0.22 1.22", "O 3.01 2.40 -1.20", "O -2.60 -0.29 -1.39", "O 2.53 -0.30 -1.41", "O 2.59 2.33 1.45", "O -2.54 -2.86 1.43"], "next_state_found": {"method": "HSE06", "higher_by_eV": {"HSE06": 0.05}, "net_spin_μB": 0, "structure": "One Nb lies on a 7-fold site of Hf, with 7 O at 1.93 to 2.24 Å. One Sc lies on a 7-fold site of Hf, with 7 O at 2.04 to 2.39 Å. Those two atoms are 3.57 Å apart."}}, {"method": "HSE06", "charge": -1, "stable_for_fermi_levels_eV": [4.0, 4.73], "net_spin_μB": 1, "structure": "One Nb lies on a 7-fold site of Hf, with 7 O at 1.96 to 2.28 Å. One Sc lies on a 7-fold site of Hf, with 7 O at 2.05 to 2.31 Å. Those two atoms are 3.85 Å apart. Its largest moments, in μB, are 0.76 on Nb.", "energy_eV": {"HSE06": 24759.916}, "of_which_Kumagai_Oba_correction_eV": 0.286, "nearest_atoms": ["Nb -1.43 -1.27 0.23", "Sc 1.43 1.27 -0.23", "O -0.33 0.17 -0.50", "O 0.22 -2.43 0.51", "O 0.27 2.80 0.52", "O -0.73 -0.67 2.09", "O 0.69 1.94 -2.12", "O -3.01 -0.20 1.20", "O -2.06 -2.78 -1.19", "O 2.11 -0.21 1.21", "O 3.04 2.41 -1.22", "O -2.60 -0.27 -1.41", "O 2.56 -0.30 -1.43", "O -2.53 -2.86 1.43", "O 2.61 2.34 1.44"], "next_state_found": {"method": "HSE06", "higher_by_eV": {"HSE06": 0.04}, "net_spin_μB": 1, "structure": "One Nb lies on a 7-fold site of Hf, with 7 O at 2.01 to 2.25 Å. One Sc lies on a 7-fold site of Hf, with 7 O at 2.05 to 2.34 Å. Those two atoms are 3.57 Å apart. Its largest moments, in μB, are 0.76 on Nb."}}, {"method": "HSE06", "charge": -2, "stable_for_fermi_levels_eV": [4.73, 5.69], "net_spin_μB": 2, "structure": "One Sc lies on a 7-fold site of Hf, with 7 O at 2.06 to 2.33 Å. One Nb lies on a 7-fold site of Hf, with 7 O at 2.11 to 2.28 Å. Those two atoms are 3.99 Å apart. Its largest moments, in μB, are 1.47 on Nb.", "energy_eV": {"HSE06": 24764.65}, "of_which_Kumagai_Oba_correction_eV": 0.754, "nearest_atoms": ["Sc -0.18 -1.50 1.29", "Nb 0.18 1.50 -1.29", "O 0.98 -3.03 0.55", "O 1.54 -0.41 1.59", "O 1.97 0.41 -1.04", "O 0.98 2.20 0.56", "O 1.43 3.06 -2.07", "O -0.90 -0.07 -0.13", "O 0.56 -2.18 3.20", "O -1.79 -2.64 2.28", "O -0.42 -0.01 -2.80", "O -1.42 2.66 -0.29", "O -0.94 2.57 -2.96", "O -1.31 0.07 2.50", "O -1.37 -2.60 -0.39"], "next_state_found": {"method": "HSE06", "higher_by_eV": {"HSE06": 0.02}, "net_spin_μB": 2, "structure": "One Sc lies on a 7-fold site of Hf, with 7 O at 2.04 to 2.37 Å. One Nb lies on a 7-fold site of Hf, with 7 O at 2.08 to 2.29 Å. Those two atoms are 3.24 Å apart. Its largest moments, in μB, are 1.46 on Nb."}}, {"method": "HSE06", "charge": -3, "stable_for_fermi_levels_eV": null, "net_spin_μB": 1, "structure": "One Sc lies on a 7-fold site of Hf, with 7 O at 2.06 to 2.33 Å. One Nb lies on a 7-fold site of Hf, with 7 O at 2.10 to 2.30 Å. Those two atoms are 4.03 Å apart. Its largest moments, in μB, are 0.97 on Nb.", "energy_eV": {"HSE06": 24770.711}, "of_which_Kumagai_Oba_correction_eV": 1.369}, {"method": "HSE06", "charge": -4, "stable_for_fermi_levels_eV": null, "net_spin_μB": 0, "structure": "One Nb lies 0.47 Å from a 7-fold site of Hf, with 7 O at 2.01 to 2.64 Å and 1 Hf at 2.77 Å. One Sc lies on a 7-fold site of Hf, with 7 O at 1.95 to 2.33 Å. Those two atoms are 3.18 Å apart.", "energy_eV": {"HSE06": 24776.955}, "of_which_Kumagai_Oba_correction_eV": 2.168}], "search": {"charges_tried": [-4, -3, -2, -1, 0, 1, 2, 3], "r2SCAN_relaxations_in_the_small_cell": 380, "r2SCAN_relaxations_in_the_main_cell": 33, "HSE06_relaxations": 23}, "host_crystal": {"lattice": "relaxed in r²SCAN", "primitive_cell_Å": ["5.1140 0.0000 -0.0063", "0.0000 5.1815 0.0000", "-0.8642 0.0000 5.2243"], "atoms_Å": ["Hf 0.8923 0.2168 1.5230", "Hf 3.3574 4.9648 3.6950", "Hf 3.7896 2.8075 1.0828", "Hf 0.4602 2.3740 4.1351", "O -0.1845 3.8465 2.7241", "O 4.4343 1.3350 2.4938", "O 4.0022 1.2557 5.1060", "O 0.2476 3.9258 0.1120", "O 1.6318 0.8613 3.4243", "O 2.6180 4.3202 1.7937", "O 2.1859 3.4521 4.4058", "O 2.0639 1.7294 0.8121"], "static_permittivity_in_r2SCAN_xx_yy_zz": [19.8, 18.3, 15.0], "supercells": {"small": {"atoms": 96, "nearest_image_Å": 10.6}, "main": {"atoms": 144, "nearest_image_Å": 12.4, "matrix": [[-1, 2, -1], [1, 2, 1], [2, -1, -1]], "k_point": [0.23, -0.23, -0.208]}, "large": {"atoms": 288, "nearest_image_Å": 15.9}}}, "notes_on_the_results": {"notes_with_values_in_HSE06_unless_they_name_another_method": ["Sc_Hf(+1) has a state in which atoms of the host have joined or left their sites to take the further holes, which isn't counted. It would lie under the less positive charges for a Fermi level below 0.90 eV. The state that is given lies 0.98 eV above it.", "Sc_Hf(+2) has a state in which atoms of the host have joined or left their sites to take the further holes, which isn't counted. It would lie under the less positive charges for a Fermi level below 0.68 eV.", "In HSE06 the host traps a hole by itself, 0.10 eV from the band's edge, so a further one that a defect holds no more than 0.05 eV deeper isn't counted."]}, "run_times": ["search of many r²SCAN relaxations, four at a time, in the small cell, 11 runs (96 atoms): 1,487 to 3,837 s each on 16 vCPUs (AMD EPYC).", "r²SCAN relaxation, in the main cell, 35 runs: 79 to 669 s each on 8 vCPUs (AMD EPYC, Intel Xeon).", "HSE06 band edges, in the primitive cell (12 atoms): 17 s on 32 vCPUs (AMD EPYC).", "r²SCAN band edges, in the primitive cell, 2 runs (12 atoms): 8 to 42 s each on 32 vCPUs (AMD EPYC).", "HSE06 relaxation, in the main cell, 24 runs: 7 to 36 s each on one H100.", "r²SCAN relaxation, in the large cell: 94 s on 32 vCPUs (AMD EPYC).", "r²SCAN relaxation, in the large cell, 3 runs: 10 to 12 s each on one H100.", "PBE0 relaxation, in the main cell, 6 runs: 6 to 23 s each on one H100.", "PBE0 band edges, in the primitive cell (12 atoms): 15 s on 32 vCPUs (AMD EPYC)."]}